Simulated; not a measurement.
{"fragment": "AlH2(Me-amd)", "formula": "AlC4H11N2", "abbreviations": {"Me-amd": "N,N'-dimethylacetamidinate, C4H9N2"}, "face": "θ-CuAl₂(001)", "about": "Part of a network of reactions for the thermal atomic layer deposition of CuAl2 on itself. The slab was cut from the crystal at rev-vdW-DF2's lattice (a = 6.044, c = 4.870 Å), and is 7.1 Å thick, with its lowest 55% of atoms held and Al outermost. In rev-vdW-DF2 it had the lowest surface energy of 29 endings of 9 low-index faces that aren't polar, each in its smallest cell, at chemical potentials midway between those of the film's equilibria with its two neighbouring solids. In rev-vdW-DF2's tests of this slab with Cl, CO and an adatom, a finer k-mesh than the energies' moved an energy of adsorption by up to 0.07 eV (5.8%), a wider cell (where the site was the same) by 0.02 eV (1.8%), and more held layers by 0.10 eV (8.0%), where the percentages are of those energies' mean size. The film is taken to be this form of the crystal, though it may grow in another, or be amorphous.", "method": "Plane-wave PAW DFT. rev-vdW-DF2 made the structures and vibrations, from starts that learned potentials proposed, and r²SCAN+rVV10, optB88-vdW and RPBE are single points on those structures. optB88-vdW is close kin to rev-vdW-DF2, so their agreement shows little, and RPBE has no dispersion, so it binds large fragments too weakly. A star marks what is adsorbed. Each fragment is alone in its cell on a clean face, where a film that grows is crowded and rough. Energies are electronic, with no zero-point energy unless they say so. The slab is Al64Cu24, with its lowest 48 atoms held, in a cell of 1.46 nm² by 25 Å, with a dipole correction. Its k-mesh is 3×3 for structures and 3×3 for energies, which are extrapolated from a Gaussian smearing of 0.2 eV. Each energy had a search for lower electronic states. rev-vdW-DF2's also tested for a magnet, and the other methods have spin only where it found one. Free molecules and solids were relaxed in rev-vdW-DF2 too, in cells and meshes of their own, and each method has one cutoff for them and the slab. Atoms count as bonded within 1.22 times the sum of their covalent radii plus 0.1 Å, and hollows of different stacking aren't told apart. Wavenumbers are with the slab held still, so by the reduced mass the stretch of a bond to one of its atoms is too low, by up to about half where that atom is much the lighter.", "search": "The learned potential PET-MAD relaxed 112 starts, which were made by docking it at random sites. It then tried 96 changes to the lowest. Another learned potential relaxed 144 more starts. DFT relaxed 4 of the proposed structures.", "known_errors": ["Against 9 binding energies of H, O and small molecules on Ru, Rh and Ir, derived from measurements, the mean absolute error was 0.33 eV (29% of the mean size) in rev-vdW-DF2, 0.49 (43%) in r²SCAN+rVV10, 0.33 (29%) in optB88-vdW and 0.29 (25%) in RPBE. In rev-vdW-DF2, all of them were too strong. RPBE's error is mostly that of NH₃ and two alkanes, which it binds too weakly or not at all. In rev-vdW-DF2, 7 differences between them of over 0.2 eV (0.61 on average) were 25% off, and 100% had the right sign. So rev-vdW-DF2 missed our pass mark (0.2 eV and 25%, with differences under 50% off and 85% right in sign). Trends between faces are barely tested. No measured case had a halogen, a precursor or a large ligand, or was on Mo or a compound.", "In all 26 whole reactions that were checked against tabulated enthalpies (of metal halides, carbonyls and RuO₄), all four methods put the way from the gaseous precursor to the film too far uphill, by a mean 1.6 to 1.9 eV a molecule (47% to 57% of the mean size). Their spread doesn't show this error, and how it's shared among the steps is unknown.", "A random 75 early fragments were searched again, about three times as hard and from another seed. In rev-vdW-DF2 that found a state over 0.1 eV lower (3% of a mean formation energy) in 6 of them, by at most 0.8 eV. The larger ones among them had had about 50 to 65 starts on PET-MAD, where later ones have 112."], "first_starts_that_became_something_else_on_PET-MAD": {"AlH(Me-amd)* + H*": 7}, "adsorption_energy_eV": {"reaction": "AlH2(Me-amd)(g) → AlH2(Me-amd)*", "rev-vdW-DF2": -2.18, "r²SCAN+rVV10": -2.58, "optB88-vdW": -2.18, "RPBE": -0.65, "range": "1.93 eV, 102% of their mean size (0.40 eV without RPBE)", "signs": "agree"}, "formation_energy_eV": {"reaction": "Al(solid) + 4 CH4(g) + 2 NH3(g) → AlH2(Me-amd)* + 5.5 H2(g)", "rev-vdW-DF2": 1.93, "r²SCAN+rVV10": 2.18, "optB88-vdW": 1.65, "RPBE": 4.33, "range": "2.68 eV, 106% of their mean size (0.53 eV without RPBE)", "signs": "agree"}, "desorption": {"about": "Whole, by detailed balance with an ideal gas, assuming that every collision sticks with no barrier, on 15 sites a nm². It may react sooner. The adsorbate's atoms vibrate harmonically on a rigid slab, with imaginary modes and those under 50 cm⁻¹ raised to that, which understates the entropy of what is loosely bound.", "°C": [200, 300, 400], "rev-vdW-DF2_zero_point_change_on_adsorbing_eV": 0.03, "free_energy_of_adsorption_at_10_Pa_eV": {"rev-vdW-DF2": [-0.53, -0.18, 0.16], "r²SCAN+rVV10": [-0.93, -0.58, -0.24], "optB88-vdW": [-0.53, -0.18, 0.16]}, "log10_rate_constant_per_s": {"rev-vdW-DF2": [-1.7, 2.3, 5.0], "r²SCAN+rVV10": [-6.0, -1.3, 2.0], "optB88-vdW": [-1.8, 2.2, 5.0], "range": [4.3, 3.6, 3.0]}, "unbound_at_this_structure_or_too_weakly_bound_for_a_rate_in": ["RPBE"]}, "in_rev-vdW-DF2": {"bonded": "Al to 4 Al and 1 Cu; N to 1 Al (×2); C to 1 Al; H to 1 Al (×2)", "bonds_to_the_slab_Å": {"Al1–Cu(s)": [2.53], "Al1–Al(s)": [2.78, 2.79, 2.81, 2.81], "N6–Al(s)": [1.98], "C7–Al(s)": [2.18], "N12–Al(s)": [1.92], "H17–Al(s)": [1.85], "H18–Al(s)": [1.82]}, "own_bonds_Å": {"Al1–N6": 1.98, "C2–N6": 1.47, "N6–C7": 1.51, "C7–C8": 1.52, "Al1–N12": 2.0, "C7–N12": 1.53, "N12–C13": 1.47, "Al1–H17": 1.74, "Al1–H18": 1.75}, "bader_charge_e": -1.82, "bader_charges_e": {"Al1": 2.19, "C2": 0.31, "N6": -1.49, "C7": -0.05, "C8": 0.02, "N12": -1.5, "C13": 0.32}, "work_function_eV": {"clean": 4.06, "with_it": 3.48}, "d_band_centre_of_the_bonded_atoms_when_clean_eV": -3.8, "largest_move_of_a_slab_atom_Å": 0.35, "wavenumbers_cm-1": "101 110 117 143 195 200 225 227 236 297 312 324 345 350 388 400 523 538 571 664 704 728 747 897 1001 1022 1059 1071 1079 1085 1099 1105 1135 1172 1235 1309 1351 1390 1398 1419 1425 1439 1442 1452 1455 2902 2906 2916 2966 2968 2985 2995 2997 3004", "poses_and_their_eV_above_it_on_the_structures_mesh": [["Al to 4 Al and 1 Cu; N to 1 Al (×2); C to 1 Al; H to 1 Al (×2)", 0.0], ["Al to 4 Al and 1 Cu; N to 1 Al (×2); C to 1 Al; H to 1 Al", 0.07], ["Al to 4 Al; N to 1 Al (×2); C to 1 Al; H to 1 Al", 0.14], ["Al to 4 Al and 1 Cu; N to 1 Al; H to 1 Al (×2)", 0.46]], "structure_Å": "Al1 0.00 0.00 1.59; C2 1.31 2.46 2.92; H3 1.36 2.01 3.93; H4 0.36 3.01 2.84; H5 2.13 3.19 2.81; N6 1.34 1.44 1.86; C7 2.52 0.49 1.81; C8 3.49 0.64 2.96; H9 3.03 0.51 3.95; H10 3.97 1.63 2.93; H11 4.30 -0.10 2.87; N12 1.79 -0.86 1.80; C13 2.10 -1.86 2.83; H14 3.14 -2.22 2.75; H15 1.94 -1.47 3.85; H16 1.43 -2.72 2.68; H17 -0.97 -1.41 1.89; H18 -1.42 0.99 1.85; Cu(s) -0.13 -0.04 -0.94; Al(s) 0.92 2.17 0.07; Al(s) 1.85 -1.33 -0.06; Al(s) -2.18 1.02 0.20; Al(s) -1.17 -2.10 0.18; Al(s) 3.69 0.85 0.01"}, "run_times": ["a search for a fragment's poses with the learned potential PET-MAD (106 atoms): 618 s on 16 vCPUs (AMD EPYC).", "relaxations with a learned potential, and not DFT (106 atoms): 22 s on one shared H100.", "rev-vdW-DF2 relaxation of a slab, 5 runs (88 to 106 atoms): 45 to 343 s each on 16 vCPUs (AMD EPYC).", "rev-vdW-DF2 single point on a slab, with a search for lower electronic states, 3 runs (88 to 106 atoms): 29 to 390 s each on 16 vCPUs (AMD EPYC).", "r²SCAN+rVV10 single point on a slab, with a search for lower electronic states, 2 runs (88 to 106 atoms): 112 to 269 s each on 16 vCPUs (AMD EPYC).", "optB88-vdW single point on a slab, with a search for lower electronic states, 2 runs (88 to 106 atoms): 32 to 66 s each on 16 vCPUs (AMD EPYC).", "RPBE single point on a slab, with a search for lower electronic states, 2 runs (88 to 106 atoms): 34 to 61 s each on 16 vCPUs (AMD EPYC).", "rev-vdW-DF2 force constants of an adsorbate by finite differences in the DFT code, 3 runs (106 atoms): 1,154 to 1,513 s each on 16 vCPUs (AMD EPYC, Intel Xeon)."]}